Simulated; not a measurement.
{"formula": "Zr2Ru5InB2", "space_group": "P4/mbm", "property": "plasma frequency and Fermi velocity", "method": {"name": "r²SCAN", "program": "The DFT code and BoltzTraP2 26.3.1", "known_error": "In our tests on 28 metals, its plasma frequencies missed the measured ones by 13% in the median and were mostly too high, most of all in the magnets Fe and FeSn, at 1.7 and 2.6 times the measured."}, "notes": ["BoltzTraP2 interpolated the bands from 210 irreducible k-points. The sums over the Fermi surface are at 300 K, without spin–orbit coupling. The plasma frequency is Drude's, unscreened. All electrons are taken to have one mean free path λ, which isn't calculated. Correlations that make electrons heavier are left out."], "structure": {"cell": {"a": 9.485, "c": 3.106}, "sites": [["Zr", "4g", 0.1753, 0.6753, 0], ["Ru", "2c", 0, 0.5, 0.5], ["Ru", "8j", 0.0718, 0.223, 0.5], ["In", "2a", 0, 0, 0], ["B", "4g", 0.3776, 0.8776, 0]], "relaxed_in": "r²SCAN", "starting_structure": "a calculated one from the Alexandria database"}, "values": {"plasma_frequency_eV": 3.29, "rms_fermi_velocity_1e5_m_per_s": 3.02, "resistivity_times_mean_free_path_1e-16_ohm_m2": 15.6, "lowest_plasma_frequency_eV": 2.64, "highest_plasma_frequency_eV": 4.31, "resistivity_times_mean_free_path_along_best_axis_1e-16_ohm_m2": 9.97, "resistivity_times_mean_free_path_along_worst_axis_1e-16_ohm_m2": 21.6}, "ground_state": {"method": "r²SCAN", "program": "dft", "energy_above_hull_meV_per_atom": 0, "magnetic_order": "none"}, "notes_on_the_results": {"notes": ["The plasma frequency is 2.64 eV in the ab plane and 4.31 along c, with a root mean square of 3.29. On their own k-mesh, these sums have 0.64 states per eV and atom at the Fermi level.", "The resistivity times λ is 21.6 × 10⁻¹⁶ Ω m² in the ab plane and 9.97 along c, with a harmonic mean of 15.6."]}, "run_times": {"this_property": ["r²SCAN single point with band energies, 5 runs (20 atoms, 162 k-points): from 15 s (bands at 42 k-points) to 55 s (bands at 320 k-points) on 16 vCPUs, summing to 2.8 min.", "BoltzTraP2, band interpolation and Boltzmann transport, 3 runs (20 atoms, 12 bands): from 3 s (42 irreducible k-points) to 5 s (210 irreducible k-points) on 4 vCPUs (AMD EPYC), summing to 11 s.", "Together these used 45 vCPU-minutes."]}}